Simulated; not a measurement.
{"formula": "FeCoAl2", "space_group": "I4/mmm", "property": "altermagnetism and spin splitting", "method": {"name": "r²SCAN", "program": "dft", "known_error": "Its classing of a given order agreed with a second analysis for all 137 antiferromagnets in our tests, so it is as sure as the calculated order and structure."}, "notes": ["In the calculated order, spins are opposed in all of the Co–Fe pairs at 2.77 Å and in none at 3.10 Å. The real crystal's pattern can be another.", "The remaining notes are on the crystal's structure and ground state.", "r²SCAN puts the magnetic metals Cr, Fe and Co too low in energy beside many of their compounds, so one that has been made can seem unstable, most of all where that element is among its competing phases.", "r²SCAN can give a metal moments that are too large, or that the real one lacks, and can choose the wrong order."], "caution": "The crystal's structure or ground state is in some doubt; see the notes after the results.", "values": {"is_altermagnet": false, "largest_spin_moment_within_a_sphere_μB": 1.96}, "structure": {"cell": {"a": 3.921, "c": 6.2}, "sites": [["Fe", "2a", 0, 0, 0], ["Co", "2b", 0, 0, 0.5], ["Al", "4d", 0, 0.5, 0.25]], "relaxed_in": "r²SCAN", "starting_structure": "a calculated one from the Open Quantum Materials Database"}, "ground_state": {"method": "r²SCAN", "program": "dft", "energy_above_hull_meV_per_atom": 25, "magnetic_order": "antiferromagnetic"}, "notes_on_the_results": {"notes": ["It isn't an altermagnet, since a translation takes one spin's atoms to the other's, which makes the two spins' bands the same at every k-point. None of the orders that were searched is one.", "The remaining notes are on the crystal's structure and ground state.", "The crystal's relaxation began in space group Fm-3m with 4 atoms in the primitive cell, and didn't keep that symmetry.", "Another structure of this formula, one built by analogy with a form of CoNiAl₂, in space group P4/mmm, lies 10 meV per atom below the crystal.", "Against the structure on which the magnetic orders were first compared, the lowest one's relaxation strains the crystal by up to 8.7%."]}}